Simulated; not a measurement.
{"film": "amorphous In–Ga–Zn oxide (In:Ga:Zn = 1:1:2)", "defect": "two H in an oxygen vacancy", "method": "Plane-wave PAW DFT in VASP 6.6.1, with the potentials In_d, Ga_d_GW, Zn, O and H, at 450 eV, in a periodic amorphous cell of about 72 metal atoms, made self-consistent at the one k-point (¼, ¼, ¼). Each run begins with a rough one in PBEsol, which in a charged cell gives a BRMIX warning, as it starts from neutral atoms. Every run is a single point at a structure that r²SCAN relaxed in our DFT code, in a cell that a learned potential had quenched. A defect's structure is a minimum from a search about one site. It needn't be the lowest there, nor its charge the stable one. The cell has one defect for about 100 O, and a uniform background cancels any charge. Its O are matched to the perfect film's by the least movement, which also names any vacant site, and a distance from the defect is from the nearest of that site and its H. r²SCAN and LAK are meta-GGAs, and HSE06 is a screened hybrid. A quadrupole coupling, as NMR sees it, is C_Q = eQV_zz/h, where V_zz is the largest principal value in size of the electric field gradient at the nucleus, with the atoms at rest and no spin. η is that tensor's asymmetry, from 0 to 1, and near 1 the sign of C_Q means little. Q is 2.85783 for ²H, −25.58 for ¹⁷O, 772 for ¹¹⁵In, 107 for ⁷¹Ga and 122 for ⁶⁷Zn, in mb (Pyykkö, Mol. Phys. 116, 1328, 2018), the last good to 8%. The cores are frozen, so their polarisation is left out. The atoms described are any H, any hydroxyl's O, the nearest metal to any H on metal and, where electrons are trapped, the nearby metal or pair of metals whose spheres gain most s electrons in r²SCAN. Beside an H, those must also match the metals that hold the electrons in our DFT code. If that leaves no O or no metal, the most changed one is added, which is that within 4 Å whose 1s level the defect moves most, up or down. In, Ga and Zn count as bonded to O within 2.65, 2.35 and 2.5 Å, and to H within 2.45, 2.2 and 2.25, and H to O within 1.3.", "film's_making": "The film is modelled by 8 cubic, periodic and stoichiometric cells of 162 atoms, with no surface and no hydrogen of their own. A learned potential cooled each from a melt, at 30 K/ps from 1,900 to 700 K, at no pressure. Most compositions were cooled more slowly, but those like this one then tend to crystallise. r²SCAN relaxed the cells to zero pressure, though a cube keeps a shear stress of about 1 GPa, and aged them: it put a vacancy (neutral, and +2) or a proton at each O, or a hydride beside each metal atom, relaxed, undid that and relaxed again, and kept any form that was over 0.04 eV lower with no O–O or metal–metal bond. A wider search can still find lower ones. A sputtered or ALD film isn't made so, and its structure may differ.", "known_errors": "Against PySCF's r²SCAN with all electrons in 11 small molecules, the gradients at In, Ga and Zn were on average 10 to 12% too small with the usual potentials, and 2 to 4% with semicore ones, which free the next s and p shells. With either they were about 4% too small at O, and 3% too large at H. In four cells of amorphous InGaZnO₄, semicore potentials raised In's by 10%, Ga's by 9% and Zn's by 4%. No value here is corrected for that. In five defects' cells with the usual potentials, a cutoff of 600 eV or four k-points moved an element's in r²SCAN by under 1% on average. No larger cell was tried, and no second code has repeated a film.", "lab_check": "Against seven measured couplings of Zn, Ga and O in crystalline oxides and hydroxides, r²SCAN's median miss was 20%, which misses our bar of 15%, LAK's 20% and HSE06's 18%. r²SCAN's were 20 to 26% too small at three Ga, 43% at the one Zn, and up to 17% too large at three O. With semicore potentials, which we tried afterwards, its median miss was 18%. We found none at In or H, or in a film.", "series": "Quadrupole couplings: pairs of H in oxygen vacancies in amorphous In–Ga–Zn oxide (In:Ga:Zn = 1:1:2)", "cell": {"name": "cell 7, site 108", "atoms_with_no_defect": "In18 Ga18 Zn36 O90", "side_Å": 12.91, "film's_density_g/cm³": 5.67}, "charge": "+2", "hydrogen_is": "one H on metal and a hydroxyl", "metals_about_the_vacant_site_in_the_perfect_film": "GaZn2", "atoms_within_4_Å_of_the_defect_or_described_below,_by_their_numbers_in_this_cell,_xyz_in_Å": "the vacant site: -0.23 -0.04 0.32; H 161: 0.00 0.00 0.00; H 162: 2.32 -0.46 0.70; O 143: 3.11 -0.32 0.15; Ga 35: -0.19 -1.14 -1.18; Zn 52: -0.11 1.96 -0.07; O 101: 1.27 -1.48 2.54; Zn 58: -1.38 0.94 2.31; In 7: 4.97 0.00 1.23; In 5: 3.30 1.67 -0.77; Zn 48: 2.20 -2.99 1.84; O 90: -0.95 -0.28 -2.62; Zn 51: 2.01 0.00 3.50; O 120: -1.67 2.10 -1.12; O 84: 1.43 -1.88 -1.75; O 153: -1.26 -2.57 -0.82; O 85: -0.69 2.57 1.70; O 100: 4.09 0.10 3.21; O 86: 1.51 2.74 -0.58; Ga 18: -2.42 0.69 -2.00; O 146: 4.18 2.12 1.28; Zn 67: -2.62 -2.39 0.74; O 160: -1.27 -0.46 3.52; O 106: -3.42 -0.38 -0.84; O 87: 4.09 -2.82 2.43; Ga 21: -0.35 -2.04 3.15; O 140: -1.35 -3.07 2.02; O 150: 5.41 0.86 -0.75; O 72: -3.21 1.48 1.86; O 117: 1.70 1.92 3.43; O 145: 1.37 -4.07 0.47; O 121: 2.68 1.13 -2.72; Ga 26: 1.74 -3.67 -1.29; In 11: 2.66 -0.91 -3.14", "about_this_form": ["The perfect film here is a lower form of the cell, to which the search for this defect led."], "nuclei": [{"nucleus": "²H of atom 161", "is": "an H on metal", "neighbours_(and_how_many_O_each_metal_has)": "Ga at 1.65 Å (3 O), Zn at 1.96 Å (3 O); nearest O at 2.80 and 2.90 Å", "C_Q_MHz": {"r²SCAN": 0.061, "LAK": 0.064, "HSE06": 0.063}, "η": {"r²SCAN": 0.15, "LAK": 0.15, "HSE06": 0.15}}, {"nucleus": "²H of atom 162", "is": "a hydroxyl's H", "neighbours_(and_how_many_O_each_metal_has)": "nearest O at 0.967 and 2.35 Å; its O has In at 2.18 Å (6 O), In at 2.19 Å (6 O)", "C_Q_MHz": {"r²SCAN": 0.3, "LAK": 0.301, "HSE06": 0.301}, "η": {"r²SCAN": 0.03, "LAK": 0.03, "HSE06": 0.03}}, {"nucleus": "¹⁷O of atom 143", "is": "a hydroxyl's O", "neighbours_(and_how_many_O_each_metal_has)": "In at 2.18 Å (6 O), In at 2.19 Å (6 O); H at 0.967 Å", "from_the_defect_Å": 0.97, "in_the_perfect_film": "Zn at 1.95 Å (4 O), In at 2.10 Å (6 O), In at 2.21 Å (6 O)", "moved_from_there_Å": 0.26, "in_the_perfect_film_in_r²SCAN": {"C_Q_MHz": 5.28, "η": 0.63}, "C_Q_MHz": {"r²SCAN": -6.79, "LAK": -6.95, "HSE06": -6.86}, "η": {"r²SCAN": 0.69, "LAK": 0.64, "HSE06": 0.7}}, {"nucleus": "⁷¹Ga of atom 35", "is": "the nearest metal to an H on metal", "neighbours": "O at 1.82, 1.85 and 1.87 Å; H at 1.65 Å; nearest metal Ga at 3.00 Å", "from_the_defect_Å": 1.65, "in_the_perfect_film": "O at 1.82, 1.83, 1.87 and 1.89 Å; nearest metal Ga at 3.00 Å", "moved_from_there_Å": 0.11, "in_the_perfect_film_in_r²SCAN": {"C_Q_MHz": -12.2, "η": 0.87}, "C_Q_MHz": {"r²SCAN": -9.2, "LAK": -9.3, "HSE06": -9.7}, "η": {"r²SCAN": 0.42, "LAK": 0.38, "HSE06": 0.4}}], "other_atoms_within_4_Å": {"columns": "the atom (and its neighbours), its distance from the defect in Å, C_Q in MHz in the perfect film in r²SCAN, the same here in r²SCAN, LAK and HSE06, and η here in r²SCAN", "rows": ["Zn 52 (3 O and 1 H, was 4 O) 1.96 -18.7 35.0 35.3 35.3 0.54", "O 101 (GaZn2) 2.35 4.52 4.44 4.07 4.61 0.33", "Zn 58 (3 O, was 4 O) 2.50 22.0 51.2 51.8 52.3 0.57", "In 7 (6 O) 2.74 183 210 209 221 0.67", "In 5 (6 O) 2.76 -139 -91 -90 -98 0.46", "Zn 48 (4 O) 2.77 15.1 29.4 29.9 29.9 0.33", "O 90 (Ga2Zn) 2.80 4.94 5.22 4.85 5.42 0.18", "Zn 51 (4 O) 2.86 -32.5 -20.7 -21.0 -21.6 0.77", "O 120 (GaZn2) 2.90 3.60 4.16 3.80 4.33 0.48", "O 84 (InGa2) 2.94 6.01 6.14 5.76 6.36 0.06", "O 153 (InGaZn2, was InGaZn) 2.96 4.04 4.09 3.86 4.26 0.43", "O 85 (InZn3) 2.98 2.02 -2.08 -1.99 -2.13 0.92", "O 100 (In3Zn) 3.12 2.75 2.91 2.57 3.16 0.41", "O 86 (InGaZn) 3.18 5.49 5.86 5.34 6.11 0.43", "Ga 18 (4 O) 3.21 -8.3 -5.2 -5.1 -5.4 0.57", "O 146 (In4) 3.23 -3.65 -3.70 -3.45 -3.86 0.20", "Zn 67 (4 O) 3.38 34.3 33.0 33.7 33.2 0.46", "O 160 (Ga2Zn) 3.39 4.35 4.76 4.46 4.86 0.12", "O 106 (InGaZn) 3.41 5.16 4.57 4.28 -4.81 0.98", "O 87 (InGaZn) 3.42 4.67 3.72 3.48 3.88 0.75", "Ga 21 (4 O) 3.47 -17.6 -14.6 -14.6 -15.3 0.36", "O 140 (GaZn2) 3.65 -3.27 -3.32 -3.13 -3.49 0.85", "O 150 (In3Zn) 3.66 -2.38 -2.12 -2.00 -2.16 0.56", "O 72 (In2Zn2) 3.68 3.45 3.38 3.12 3.57 0.61", "O 117 (InGaZn2) 3.68 1.79 2.13 1.96 2.24 0.75", "O 145 (GaZn2) 3.74 3.86 2.96 2.74 3.09 0.43", "O 121 (In2Ga) 3.79 5.19 5.21 4.77 5.48 0.41", "Ga 26 (4 O) 3.81 14.6 10.0 10.0 10.6 0.15", "In 11 (5 O) 3.88 163 139 138 148 0.66"]}, "run_times": ["r²SCAN ground state, with core levels and field gradients, in VASP, 2 runs (162 to 163 atoms): 692 to 701 s each on 16 vCPUs (AMD EPYC).", "LAK ground state, with core levels and field gradients, in VASP (163 atoms): 1,028 s on 16 vCPUs (Intel Xeon).", "HSE06 ground state, with core levels and field gradients, in VASP (163 atoms): 2,379 s on 16 vCPUs (AMD EPYC)."]}